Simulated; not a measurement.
{"formula": "PbBi2S4", "space_group": "Pnma", "property": "lattice thermal conductivity", "of": {"temperature_K": 300}, "method": {"name": "the phonons' Boltzmann equation with three-phonon, four-phonon and isotope scattering, and wave-like tunnelling between branches, on forces from r²SCAN+rVV10", "program": "The DFT code, phono3py 4.13 and FourPhonon 1.3, with our own scripts for the force constants", "known_error": "In our tests near 300 K, some in PBEsol, crystals that were too anharmonic for this method or had imaginary modes came out at 0.3 to 4 times the measured value."}, "notes": ["An element's sites are numbered in the order in which the structure lists them.", "Wavevectors q are in the reciprocal axes of the conventional cell.", "The vibrations are calculated without spin–orbit coupling, which can shift them with such heavy atoms.", "The remaining notes are on the crystal's structure and ground state.", "The ground state's band edges weren't searched for again with spin–orbit coupling, so its gap with that may be too wide. The ground state's two gaps alone don't show whether spin–orbit coupling has inverted the bands.", "Without spin–orbit coupling, the gap in r²SCAN+rVV10 of a compound of Pb, Bi or Po can be far wider than the real one, as it is in PbTe and Bi₂Te₃.", "With spin–orbit coupling a gap in r²SCAN+rVV10 is usually too narrow, unless the bands are inverted, so it needn't be nearer the real one than the gap without."], "caution": "Some of these results are doubtful; see the notes after them.", "values": {"conductivity_W_per_m_K": null}, "structure": {"cell": {"a": 11.846, "b": 4.062, "c": 14.552}, "sites": [["Pb", "4c", 0.2426, 0.25, 0.1532], ["Bi", "4c", 0.0699, 0.25, 0.8924], ["Bi", "4c", 0.0943, 0.25, 0.3978], ["S", "4c", 0.0146, 0.25, 0.2139], ["S", "4c", 0.0587, 0.25, 0.5904], ["S", "4c", 0.2653, 0.25, 0.8006], ["S", "4c", 0.3433, 0.25, 0.5148]], "relaxed_in": "r²SCAN+rVV10", "starting_structure": "a measured one from the Crystallography Open Database"}, "ground_state": {"method": "r²SCAN+rVV10", "program": "dft", "energy_above_hull_meV_per_atom": 0, "magnetic_order": "none"}, "notes_on_the_results": {"notes": ["The conductivity isn't settled, since at 300 K the calculated widths of its phonons are on average 8.1% of their frequencies, and we trust this perturbation theory only up to 8%. The fitted force constants give no imaginary phonon.", "The solution itself came to 0.65 W/(m K), as a mean over directions. That and the figures below may be far off, and count as no values. In our tests, crystals that were too anharmonic mostly came out at 0.4 to 0.9 times their measured conductivities, but CuI at 4 times. The force constants were fitted to the forces in 50 randomly displaced supercells, with Born charges found by perturbation theory with r²SCAN.", "By direction, the solution came to 0.54 W/(m K) along a, 0.91 along b and 0.51 along c.", "The heat capacity is 1.58 MJ/(m³ K). In displacements as large as classical thermal motion's, the cubic forces are 20% of the harmonic ones. The strongest bonds set that figure, which says little of a loosely held atom. Over all the modes, most of which carry little heat, the phonons' widths are on average 8.1% of their frequencies. Four-phonon collisions make 23% of the scattering of those that carry the heat.", "Half of the heat is carried by phonons below 39 cm⁻¹, and nine tenths below 165, in a spectrum that reaches 299. Half is carried by free paths of over 2.8 nm, in modes that hold 2.2% of the heat capacity. Half is carried by phonons that are faster than 1.2 km/s, and half by those that live longer than 2.5 ps. These medians follow whichever modes still carry the heat, so more scattering can raise them.", "By frequency, in steps of 25 cm⁻¹ from zero, the shares of the heat are 37, 19, 21, 6, 2, 3, 4, 2 and 2%, with 5% above 225. By branch, counted from the lowest at each wavevector, the first 6 carry 19, 15, 9, 2, 2 and 1%, and the other 78 together 53%.", "These are the 8 modes with the largest shares of the heat on this mesh of 195 wavevectors, each with its number of equivalent wavevectors, its frequency, speed and lifetime, and their joint share: branch 2 at q = (1/5, 0, 0), ×2, 9 cm⁻¹, 1.6 km/s, 52 ps, 3.7%; branch 1 at q = (0, 1/13, 0), ×2, 11 cm⁻¹, 1.7 km/s, 34 ps, 3.5%; branch 1 at q = (1/5, 0, 1/3), ×4, 16 cm⁻¹, 1.7 km/s, 12 ps, 2.4%; branch 3 at q = (1/5, 0, 0), ×2, 12 cm⁻¹, 2.6 km/s, 11 ps, 2.2%; branch 2 at q = (1/5, 1/13, 1/3), ×8, 19 cm⁻¹, 1.3 km/s, 11 ps, 2.0%; branch 3 at q = (1/5, 1/13, 0), ×4, 25 cm⁻¹, 2.3 km/s, 6.5 ps, 1.9%; branch 1 at q = (1/5, 1/13, 1/3), ×8, 16 cm⁻¹, 1.5 km/s, 7.7 ps, 1.9%; branch 3 at q = (0, 1/13, 0), ×2, 23 cm⁻¹, 2.9 km/s, 6.6 ps, 1.9%. The modes nearest Γ also stand for the longer waves that the mesh misses, so their shares, and those of the lowest frequencies, depend on the mesh. The four-phonon rates are sampled at random, so the lifetime and share of a mode that is scattered mostly that way can be far off.", "It would be 18% higher without four-phonon scattering, the same with one isotope of each element, and 1% lower by relaxation times, which treat every collision as resisting the flow. Tunnelling between modes gives 51% of it, or 0.33 W/(m K), which is left out of the shares of the heat above. Our own correction for the longest sound waves, which phono3py's mesh samples poorly, gives 5% of the conductivity. In grains of 100 nm, whose walls scatter every phonon, it is 0.62 W/(m K), or 95% as much. That includes 0.33 W/(m K) of tunnelling, which was calculated again with the walls' scattering added to the modes' widths. Of the heat in those grains, tunnelling aside, half is carried below 47 cm⁻¹ and nine tenths below 172, and the lowest three branches carry 37%. With tunnelling, the conductivity within such a grain is 0.50 W/(m K) along a, 0.87 along b and 0.50 along c. Tunnelling isn't calculated again for the mean values without four-phonon scattering and with one isotope of each element, but is held at 0.33 W/(m K).", "By the fitted force constants, the lowest optical mode at Γ is 24 cm⁻¹, with 62% of its kinetic energy on Bi (51% on Bi2 and 11% on Bi1), 21% on Pb and 17% on S; and the lowest mode of the waves that double the cell, at q = (0, 0, 1/2), is 15 cm⁻¹, moving the atoms mostly along a, with 56% of its kinetic energy on Bi (34% on Bi2 and 22% on Bi1), 28% on Pb and 16% on S. Under 40 cm⁻¹ the fit can be off by tens of cm⁻¹, and can hide a weak instability. A mode can be low because its atoms are heavy, so these shares needn't show which atom is held most loosely.", "At 300 K its phonons are strongly damped. Heat then also shifts their frequencies, which is left out, and can change the value by a third or more.", "A separate calculation of its harmonic spectrum, by frozen waves, found no imaginary mode at its own wavevectors.", "The remaining notes are on the crystal's structure and ground state.", "An estimate puts this formula's other structure higher. It rests on a stored DFT result in the DFT code's r²SCAN, shifted by a fit to the scale of the DFT code's r²SCAN+rVV10. Only the shift depends on a structure that a learned potential relaxed."]}, "run_times": {"this_property": ["Drawing of randomly displaced supercells: 1 s on 4 vCPUs (AMD EPYC).", "r²SCAN+rVV10 single point, 41 runs: from 32 s (112 atoms, 2 k-points) to 3.9 min (112 atoms, 4 k-points) on 4 vCPUs, summing to 68 min.", "r²SCAN+rVV10 single point, 12 runs: from 16 s (112 atoms, 4 k-points) to 2.3 min (140 atoms, 2×2×2 k-mesh) on 16 vCPUs, summing to 10 min.", "r²SCAN+rVV10 single point (112 atoms, 2 k-points): 4 s on one H100 GPU.", "r²SCAN DFPT permittivity and Born charges with their ground state (28 atoms, 40 k-points, further k-points of its own for the field's response): 9.5 min on 4 vCPUs (Intel Xeon 6975P-C).", "phono3py and FourPhonon, phonon Boltzmann transport with three-phonon scattering and randomly sampled four-phonon processes, after a fit of force constants to given forces (28 atoms, 195 three-phonon q-points): 6.4 min on 16 vCPUs (AMD EPYC).", "Together these used 9.5 vCPU-hours and 4 s of an H100."]}}